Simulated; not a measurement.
{"film": "amorphous In–Ga–Zn oxide (In:Ga:Zn = 3:2:1)", "defect": "an oxygen vacancy", "method": "Plane-wave PAW DFT in VASP 6.6.1, with the potentials In_d, Ga_d_GW, Zn, O and H, at 450 eV, in a periodic amorphous cell of about 72 metal atoms, made self-consistent at the one k-point (¼, ¼, ¼). Each run begins with a rough one in PBEsol, which in a charged cell gives a BRMIX warning, as it starts from neutral atoms. Every run is a single point at a structure that r²SCAN relaxed in our DFT code, in a cell that a learned potential had quenched. A defect's structure is a minimum from a search about one site. It needn't be the lowest there, nor its charge the stable one. The cell has one defect for about 100 O, and a uniform background cancels any charge. Its O are matched to the perfect film's by the least movement, which also names any vacant site, and a distance from the defect is from the nearest of that site and its H. The O K edge is the absorption of X-rays by one O's 1s electron, in the dipole approximation, as the mean of three polarisations. The cell is made self-consistent, without spin, with a whole 1s electron or half of one taken from that O and from the cell, in the meta-GGA r²SCAN or LAK. With that density held, the empty levels are found at four special k-points. A line's energy is its level, plus the cost in total energy of the whole hole in the same functional, plus one constant for each method, which puts crystalline ZnO's highest peak at 537.6 eV, the median of seven published spectra, which span 1.1 eV. Lines are Gaussians, 1 eV wide at half height, and there are no vibrations or excitations of a second electron. Everything is for 528 to 548 eV. The edge is where the cross-section first reaches 0.25 Mb, the mean energy is weighted by it, and a peak is a maximum that stands out by 3% of the highest. An initial-state shift is the depth of r²SCAN's 1s level with no hole, less the mean in the perfect cell. For that, the levels of the half of the atoms that lie furthest from the defect are aligned with the perfect cell's. The O is the hydroxyl's, or at a vacancy the one within 4 Å whose level the vacancy changes most, up or down. It's compared with the O at the same site of the perfect film. A film's spectrum would be the mean over all its O. In, Ga and Zn count as bonded to O within 2.65, 2.35 and 2.5 Å, and to H within 2.45, 2.2 and 2.25, and H to O within 1.3.", "film's_making": "The film is modelled by 8 cubic, periodic and stoichiometric cells of 174 atoms, with no surface and no hydrogen of their own. A learned potential cooled each from a melt, at 10 K/ps from 1,900 to 700 K, at no pressure. r²SCAN relaxed the cells to zero pressure, though a cube keeps a shear stress of about 1 GPa, and aged them: it put a vacancy (neutral, and +2) or a proton at each O, or a hydride beside each metal atom, relaxed, undid that and relaxed again, and kept any form that was over 0.04 eV lower with no O–O or metal–metal bond. A wider search can still find lower ones. A sputtered or ALD film isn't made so, and its structure may differ.", "known_errors": "At three sites in r²SCAN with a whole hole, a 3×3×3 mesh in place of the four k-points changed the cross-section by 1% on average, and moved the edge and peaks by at most 0.1 eV, though a faint peak can come or go. No larger cell was tried, and no second code has repeated a spectrum.", "lab_check": "Six measured peaks of crystalline β-Ga₂O₃, In₂O₃ and Mg(OH)₂ were compared with our nearest ones. On the scale that we had fixed beforehand, from the highest peaks of ZnO and MgO, r²SCAN's with a whole hole were 1.0 eV off on average, or 30% of the peaks' spacing, which misses our bar of 15%. That matched different peaks of MgO, so after seeing the spectra we set the scale here on ZnO alone. On it the miss is 0.5 eV (15%) with a whole hole in either functional, which is no fresh test. Half a hole does as well on the oxides, but gives no separate first peak in the hydroxide. The heights weren't checked, and we found no measured spectrum of a film like these or of a defect.", "series": "O K edges: oxygen vacancies in amorphous In–Ga–Zn oxide (In:Ga:Zn = 3:2:1)", "cell": {"name": "cell 5, site 110", "atoms_with_no_defect": "In36 Ga24 Zn12 O102", "side_Å": 12.98, "film's_density_g/cm³": 6.15}, "charge": "0", "metals_about_the_vacant_site_in_the_perfect_film": "InGaZn", "atoms_within_4_Å_of_the_defect_or_described_below,_by_their_numbers_in_this_cell,_xyz_in_Å": "the vacant site: 0.00 0.00 0.00; In 25: -1.00 -1.00 -1.04; Ga 58: 0.78 2.15 -0.88; O 86: -0.40 2.50 0.46; Zn 63: -1.11 1.37 1.94; Zn 64: 1.76 -1.85 0.79; O 157: 2.41 1.46 -0.36; O 107: 1.91 -1.73 -1.25; O 72: -0.10 -3.00 0.26; O 81: -2.50 0.46 -1.71; O 144: -1.62 -0.34 2.65; O 95: 0.96 -1.80 2.59; O 127: 1.60 1.25 2.60; In 22: -1.25 -2.29 2.03; O 124: -0.53 -0.97 -3.25; O 150: -0.01 2.31 -2.55; Zn 69: 3.16 0.99 1.51; In 8: 3.50 -0.27 -1.15; O 100: -2.96 -2.17 0.71; O 153: 3.54 -0.94 1.00; O 78: -2.93 2.04 1.41; Ga 50: 1.36 -0.28 3.61; O 126: 2.58 0.29 -3.00", "about_this_form": ["In r²SCAN this form's highest filled level lies over the conduction edge or within 0.3 eV of it, so in a larger cell the band may take its electrons."], "O": "atom 72", "is": "the most changed O within 4 Å", "neighbours_(and_how_many_O_each_metal_has)": "Ga at 1.89 Å (4 O), In at 2.22 Å (6 O), Zn at 2.25 Å (5 O), In at 2.46 Å (6 O), In at 2.54 Å (4 O)", "from_the_defect_Å": 3.01, "in_the_perfect_film": "Ga at 1.92 Å (4 O), In at 2.27 Å (6 O), Zn at 2.28 Å (5 O), In at 2.33 Å (6 O), In at 2.51 Å (6 O)", "moved_from_there_Å": 0.1, "initial-state_shift_in_r²SCAN_eV": 0.08, "of_which_the_change_from_the_perfect_film_eV": -0.41, "absorption_in_the_perfect_film": {"cross-section_in_Mb_at_every_0.5_eV_from_528_eV": {"r²SCAN, whole hole": "0.00 0.00 0.00 0.00 0.00 0.01 0.04 0.13 0.39 0.76 1.04 1.05 0.91 0.77 0.74 0.79 0.76 0.68 0.70 0.81 0.80 0.71 0.63 0.54 0.47 0.45 0.47 0.51 0.54 0.49 0.41 0.36 0.34 0.34 0.32 0.30 0.28 0.27 0.27 0.28 0.30", "r²SCAN, half a hole": "0.00 0.00 0.00 0.00 0.00 0.02 0.08 0.21 0.43 0.74 1.08 1.17 0.93 0.76 0.80 0.84 0.80 0.79 0.92 1.04 1.04 0.93 0.80 0.68 0.60 0.57 0.62 0.67 0.67 0.60 0.52 0.46 0.44 0.41 0.37 0.33 0.32 0.32 0.32 0.33 0.35", "LAK, whole hole": "0.00 0.00 0.00 0.00 0.00 0.01 0.04 0.14 0.40 0.77 1.02 0.99 0.87 0.77 0.75 0.78 0.73 0.64 0.65 0.77 0.76 0.68 0.62 0.52 0.44 0.42 0.44 0.49 0.53 0.49 0.41 0.35 0.34 0.34 0.32 0.31 0.28 0.27 0.27 0.27 0.30"}, "peaks_in_eV_(and_Mb)": {"r²SCAN, whole hole": "533.2 (1.07), 535.5 (0.79), 537.7 (0.82), 541.9 (0.54)", "r²SCAN, half a hole": "533.3 (1.19), 535.5 (0.84), 537.7 (1.07), 541.7 (0.68)", "LAK, whole hole": "533.2 (1.03), 535.4 (0.78), 537.7 (0.78), 542.0 (0.53)"}, "edge_eV": {"r²SCAN, whole hole": 531.78, "r²SCAN, half a hole": 531.6, "LAK, whole hole": 531.74}, "mean_energy_eV": {"r²SCAN, whole hole": 538.2, "r²SCAN, half a hole": 538.4, "LAK, whole hole": 538.2}}, "absorption_with_the_defect": {"cross-section_in_Mb_at_every_0.5_eV_from_528_eV": {"r²SCAN, whole hole": "0.00 0.00 0.00 0.00 0.02 0.09 0.20 0.38 0.58 0.69 0.74 0.80 0.73 0.64 0.75 0.87 0.79 0.73 0.78 0.80 0.75 0.68 0.63 0.56 0.52 0.53 0.55 0.54 0.49 0.43 0.37 0.33 0.31 0.30 0.30 0.30 0.30 0.29 0.29 0.31 0.34", "r²SCAN, half a hole": "0.00 0.00 0.00 0.03 0.10 0.17 0.26 0.43 0.61 0.77 0.89 0.84 0.68 0.66 0.78 0.85 0.86 0.93 0.99 1.02 0.91 0.81 0.77 0.71 0.68 0.72 0.73 0.69 0.61 0.53 0.45 0.40 0.38 0.36 0.35 0.34 0.33 0.33 0.35 0.37 0.37", "LAK, whole hole": "0.00 0.00 0.00 0.00 0.03 0.10 0.21 0.40 0.59 0.67 0.72 0.77 0.69 0.62 0.75 0.85 0.75 0.69 0.74 0.75 0.72 0.65 0.60 0.53 0.49 0.50 0.54 0.53 0.48 0.41 0.37 0.33 0.30 0.30 0.30 0.30 0.29 0.28 0.28 0.31 0.33"}, "peaks_in_eV_(and_Mb)": {"r²SCAN, whole hole": "533.5 (0.80), 535.5 (0.88), 537.4 (0.80), 541.2 (0.55)", "r²SCAN, half a hole": "533.1 (0.90), 537.4 (1.03), 540.9 (0.73)", "LAK, whole hole": "533.5 (0.77), 535.5 (0.85), 537.3 (0.75), 541.2 (0.54)"}, "edge_eV": {"r²SCAN, whole hole": 531.17, "r²SCAN, half a hole": 530.97, "LAK, whole hole": 531.12}, "mean_energy_eV": {"r²SCAN, whole hole": 538.15, "r²SCAN, half a hole": 538.27, "LAK, whole hole": 538.15}}, "change_from_the_perfect_film_eV": {"edge": {"r²SCAN, whole hole": -0.6, "r²SCAN, half a hole": -0.63, "LAK, whole hole": -0.62}, "mean energy": {"r²SCAN, whole hole": -0.05, "r²SCAN, half a hole": -0.13, "LAK, whole hole": -0.05}}, "run_times": ["r²SCAN ground state, with core levels and field gradients, in VASP, 2 runs (173 to 174 atoms): 596 to 654 s each on 16 vCPUs (Intel Xeon).", "r²SCAN single point with a core hole, and its absorption at that density, in VASP, 2 runs (173 to 174 atoms): 1,937 to 3,152 s each on 16 vCPUs (Intel Xeon).", "r²SCAN single point with half a core hole, and its absorption at that density, in VASP, 2 runs (173 to 174 atoms): 1,543 to 1,668 s each on 16 vCPUs (AMD EPYC, Intel Xeon).", "LAK single point with a core hole, and its absorption at that density, in VASP, 2 runs (173 to 174 atoms): 2,486 to 2,536 s each on 16 vCPUs (AMD EPYC).", "LAK ground state, with core levels and field gradients, in VASP, 2 runs (173 to 174 atoms): 601 to 1,084 s each on 16 vCPUs (AMD EPYC, Intel Xeon)."]}